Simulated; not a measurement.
{"formula": "V3Ru2Ga2", "space_group": "R-3m", "property": "orbital make-up of the electronic states", "method": {"name": "r²SCAN, with Löwdin's projections of the states", "program": "our DFT code", "known_error": "In our tests on 61 crystals, our DFT code and VASP agreed within 0.05 eV on a centre and 1 point on a share nine times in ten, but another choice of orbitals often changes a share by 10 to 60% of itself, and typically moves a centre by 0.1 eV, or by 0.3 for an early metal's d and 0.7 for a metal's p."}, "notes": ["Our DFT code projects the states on free atoms' orbitals, made orthogonal by Löwdin's method, and our own script averages over energy, so counts and shares are approximate.", "A shell's centre is the mean energy of the middle 80% of its filled states, over all its element's atoms, and its marks are the means around their 10% and 90% points. Its count includes its share of the bonds, so a formally empty shell has one too.", "Energies are from the Fermi level, and states are counted down to −12 eV, or −17 for V 3d, Ga 4s and Ga 4p. A shell may have gaps between its marks, so its centre is a mean and needn't be a level. Weight in a distant band can pull a mark far out, and the centre too.", "Densities of states are of both spins, and are converged to about 5%, except beside narrow peaks and in dips. Those at the Fermi level are averaged over about 0.1 eV, so beside a steep edge they take in its tail.", "The rest of the states lies in shells that aren't named, such as most elements' outer s, or in no orbital, as between the atoms. Most metals' empty p shells aren't projected on, so their neighbours' counts and shares take in part of that weight."], "caution": "The crystal's structure or ground state is in some doubt; see the notes after the results.", "structure": {"cell": {"a": 4.246, "c": 18.22}, "sites": [["V", "3a", 0, 0, 0], ["V", "6c", 0, 0, 0.1514], ["Ru", "6c", 0, 0, 0.2854], ["Ga", "6c", 0, 0, 0.4277]], "relaxed_in": "r²SCAN", "starting_structure": "a calculated one from the Alexandria database"}, "values": {"filled_shells": {"V 3d": {"electrons_per_atom": 3.9, "centre_eV": -2.08, "lower_mark_eV": -4.5, "upper_mark_eV": -0.7}, "Ru 4d": {"electrons_per_atom": 7.4, "centre_eV": -3.11, "lower_mark_eV": -5.1, "upper_mark_eV": -1.4}, "Ga 4s": {"electrons_per_atom": 1.1, "centre_eV": -7.77, "lower_mark_eV": -9.5, "upper_mark_eV": -2.9}, "Ga 4p": {"electrons_per_atom": 2.4, "centre_eV": -3.85, "lower_mark_eV": -6.5, "upper_mark_eV": -1.4}}, "states_at_the_fermi_level_per_eV_per_atom": 0.28, "mean_states_per_eV_per_atom_in_ranges_from_the_fermi_level": {"−1.5 to 0 eV": 0.7, "−0.3 to 0 eV": 0.26, "0 to 0.3 eV": 0.43, "0 to 1.5 eV": 1.03}, "shares_at_the_fermi_level_percent": {"V 3d": 63, "Ru 4d": 26, "Ga 4p": 6, "Ga 4s": 1, "the rest": 4}, "states_at_the_fermi_level_per_eV_per_atom_of_its_element": {"V 3d": 0.41, "Ru 4d": 0.26, "Ga 4s": 0.009, "Ga 4p": 0.055}}, "ground_state": {"method": "r²SCAN", "program": "our DFT code", "energy_above_hull_meV_per_atom": 16, "magnetic_order": "antiferromagnetic"}, "notes_on_the_results": {"notes": ["Within 1.5 eV of the Fermi level the density of states, per eV and atom and averaged over about 0.1 eV, is highest (1.71) at +1.35 eV. Within 1.5 eV of the Fermi level it is lowest (0.26) at −0.15 eV.", "The remaining notes are on the crystal's structure and ground state.", "Only some starts reach its moments, and DFT often gives such a metal moments that the real one lacks, so this one's may not be real."]}, "run_times": {"this_property": ["Our DFT code, r²SCAN single point with density of states (14 atoms, 10×10×10 k-mesh, 18×18×18 k-mesh for the density of states, spin-polarised): 2.1 min on 16 vCPUs (AMD EPYC)."]}}